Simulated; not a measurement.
{"conductor": "Al3Ti (D022)", "space_group": "I4/mmm (139)", "shape": "a free-standing wire along [001]", "atoms_in_the_bare_cut's_repeat": "Al6Ti2", "nominal_diameter_nm_at_r²SCAN's_lattice": 0.43, "series": ["The wires of Al3Ti (D022) along [001]"], "about": "The ballistic conductance counts the channels that are open along the current, with the atoms at rest. It's the most that this perfect periodic structure could pass, with ideal contacts, and isn't a resistivity: a real line conducts far less once it's longer than a mean free path, and roughness can scatter its surface's states most.", "method": "Plane-wave PAW DFT in VASP, in r²SCAN, PBEsol and RPBE, at 450 eV, with the datasets Al and Ti_pv, about 11 Å of vacuum and no dipole correction. The structure is r²SCAN's, and in PBEsol and RPBE it's scaled evenly to that method's own bulk volume, without being relaxed again. The self-consistent run, which gives the work function, has a Gaussian smearing of 0.06 eV, and k-points that span 150 Å or more. In its fixed potential we took the bands and their slopes at 36 k-points in r²SCAN, on a mesh that is 5 times as fine near the Fermi level. Our own script then continued each level linearly across its cell of that mesh, found the chemical potential at 300 K, and averaged the number of open channels over the electrons' energies. The bulk's values are calculated likewise, along the same direction. The nominal diameter and cross-section are those of a cylinder that holds the conductor's atoms at the bulk's mean volume for an atom. The excess energy is at 0 K, over as much of the bulk crystal as its atoms make. 1 fΩ m² is 10⁻¹⁵ Ω m², and one quantum is 77.5 µS.", "structure_found_by": "Of the round cuts of about this diameter through the crystal, we took the one that breaks the fewest bonds for its girth and keeps near the formula, by a count of bonds and not by DFT. It keeps r²SCAN's bulk lattice along its axis, in the shortest repeat. PBEsol relaxed all its atoms, both as cut and from a shaken start with no symmetry. The shaken one ended no lower, to within 5 meV, so r²SCAN then relaxed the other. Longer repeats and other packings weren't searched, so it needn't be the lowest form, and a real wire might reconstruct or break up. r²SCAN's relaxation has 0.1 eV of smearing, and k-points that span 80 Å or more. With those it also tried a start with parallel moments and one with mixed signs. The cell is 0.720 eV lower with moments, so it was relaxed again with them. r²SCAN's final run at that structure had a largest moment of 1.58 μB and a conductance along [001] of 0.595 per fΩ m². It started from the relaxation's moments on the atoms, which needn't restart the relaxation's state. Another start ended 14 meV lower, with a largest moment of 1.63 μB and a conductance along [001] of 1.06 per fΩ m². On k-points that span 150 Å, a new start gained 14.3 meV at best. We then relaxed it once more, from that other start, with those k-points and the final run's smearing, and with each stage taking the last one's density. It then lay 145 meV below the first of those two states. The results are all at this last structure, where the other methods start from its moments, and take a start from larger ones only if it ends over 3 meV lower. Another magnetic order may be lower still.", "tests": "Our sums gave free electrons' exact conductance within 1% in one, two and three dimensions, but they can miscount at a node or a small gap, usually upwards, unless the mesh there is very fine. Several metals' bulk conductances are within about 1% of those that a second code, our DFT code, gave by another method, and CoSi's and CuAl2's within 3%. A finer mesh moved most tested bulks' by at most about 1%. In six wires, of Cu, Ru, Mo, NiAl, CoSi and NbAs, a cutoff of 600 eV, 5 Å more vacuum or denser k-points in the self-consistent run moved r²SCAN's conductance by at most 1.3%, its excess energy by 0.2% and its work function by 0.09 eV (2%). Two other settings matter more. ", "lab_check": "The conductance hasn't been checked against measurements. The work functions missed our check, on 24 clean faces of ten elements, in films of 1.5 nm or more, against Derry, Kern and Worth's recommended values (as arXiv:1902.07811 quotes them). On average r²SCAN's were 0.28 eV (5.9%) off, PBEsol's 0.20 eV (4.2%) and RPBE's 0.41 eV (8.7%), mostly too low, where our mark was 5%. Their changes between faces were 38 to 43% off, against a mark of 35%, though about 89% had the right sign.", "doubts": ["Some of these results are doubtful; see the notes after them."], "results": {"r²SCAN": {"ballistic_conductance_along": {"[001]": {"in_quanta_of_2e2_over_h": 2.0, "per_area_of_the_cross_section_per_fOhm_m2": 1.06, "the_bulk's_per_fOhm_m2": 0.5, "over_the_bulk's": 2.12, "quanta_with_the_chemical_potential_shifted_by_eV": {"-0.2": 2.11, "-0.1": 2.0, "+0.1": 1.99, "+0.2": 1.79}, "percent_in_the_up_spin": 25, "conductivity_over_the_bulk's_if_all_states_had_one_lifetime": 3.94}}, "density_of_states_at_the_chemical_potential_per_eV_and_atom_of_the_conductor": 0.392, "the_bulk's_density_of_states": 0.395, "work_function_eV": 3.7, "excess_energy_eV_per_atom": 1.855, "excess_energy_per_nominal_surface_J_m2": 2.05, "moments_in_the_atoms'_spheres_muB": {"least": -0.06, "most": 1.63, "sum": 3.14}}, "PBEsol": {"lengths_scaled_by": 0.999, "ballistic_conductance_along": {"[001]": {"in_quanta_of_2e2_over_h": 2.03, "per_area_of_the_cross_section_per_fOhm_m2": 1.08, "the_bulk's_per_fOhm_m2": 0.501, "over_the_bulk's": 2.15, "quanta_with_the_chemical_potential_shifted_by_eV": {"-0.2": 2.65, "-0.1": 2.36, "+0.1": 2.15, "+0.2": 2.18}, "percent_in_the_up_spin": 26, "conductivity_over_the_bulk's_if_all_states_had_one_lifetime": 3.43}}, "density_of_states_at_the_chemical_potential_per_eV_and_atom_of_the_conductor": 0.556, "the_bulk's_density_of_states": 0.424, "work_function_eV": 3.69, "excess_energy_eV_per_atom": 1.954, "excess_energy_per_nominal_surface_J_m2": 2.17, "moments_in_the_atoms'_spheres_muB": {"least": -0.02, "most": 1.38, "sum": 2.78}}, "RPBE": {"lengths_scaled_by": 1.0133, "ballistic_conductance_along": {"[001]": {"in_quanta_of_2e2_over_h": 2.0, "per_area_of_the_cross_section_per_fOhm_m2": 1.04, "the_bulk's_per_fOhm_m2": 0.489, "over_the_bulk's": 2.12, "quanta_with_the_chemical_potential_shifted_by_eV": {"-0.2": 2.75, "-0.1": 2.16, "+0.1": 2.0, "+0.2": 1.91}, "percent_in_the_up_spin": 25, "conductivity_over_the_bulk's_if_all_states_had_one_lifetime": 3.55}}, "density_of_states_at_the_chemical_potential_per_eV_and_atom_of_the_conductor": 0.516, "the_bulk's_density_of_states": 0.438, "work_function_eV": 3.62, "excess_energy_eV_per_atom": 1.655, "excess_energy_per_nominal_surface_J_m2": 1.78, "moments_in_the_atoms'_spheres_muB": {"least": -0.03, "most": 1.47, "sum": 2.94}}}, "agreement_on_the_conductance_per_area": {"[001]": {"range_across_methods_as_percent_of_their_mean": 4, "it_is": "above the bulk's in every method"}}, "inside_the_wire": {"about": "In r²SCAN. The shares of the conductance along [001] weigh each state by its projections on the atoms' spheres, which favour d orbitals.", "a_bond_joins_atoms_of_the_ideal_cut_within_A": 3.24, "percent_of_the_bulk's_bonds_lost": 58, "mean_change_in_a_bond's_length_percent": -2.2, "widest_distance_across_between_nuclei_A": 2.8, "percent_of_atoms_that_lost_a_bond": 100, "percent_of_the_conductance_on_those": 100}, "structure_in_r²SCAN": {"repeat_A": [[8.5557, 0.0, 0.0]], "currents'_directions": {"[001]": [1.0, 0.0, 0.0]}, "atoms_A": [["Ti", 0.0, 4.005, 4.703], ["Al", 4.278, 4.734, 5.489], ["Al", 2.48, 2.511, 5.127], ["Al", 6.076, 2.511, 5.127], ["Al", 6.758, 4.339, 6.737], ["Al", 1.798, 4.339, 6.737], ["Ti", 4.278, 2.845, 7.161], ["Al", 0.0, 2.116, 6.375]], "their_moments_muB": [1.63, 0.06, -0.06, -0.06, -0.06, -0.06, 1.63, 0.06]}, "notes_on_the_results": {"doubts": ["An atom moved by 0.6 Å from the ideal cut, so this has partly rebuilt itself, and may no longer have the named faces or the crystal's packing.", "It has moments in r²SCAN, unlike the bulk in these runs. r²SCAN tends to overestimate a metal's moments, so they may be too large or spurious.", "In r²SCAN two starts ended in different states of the spins, and this is the lowest that we found."]}, "run_times": ["r²SCAN relaxation of a bulk crystal, in VASP, 2 runs (4 atoms): 65 to 144 s each on 16 vCPUs (AMD EPYC).", "r²SCAN bands of a bulk crystal, in VASP (4 atoms): 1,360 s on 32 vCPUs (Intel Xeon).", "PBEsol relaxation of a bulk crystal, in VASP, 2 runs (4 atoms): 24 to 29 s each on 16 vCPUs (AMD EPYC, Intel Xeon).", "PBEsol bands of a bulk crystal, in VASP (4 atoms): 480 s on 32 vCPUs (AMD EPYC).", "RPBE relaxation of a bulk crystal, in VASP, 2 runs (4 atoms): 26 to 50 s each on 16 vCPUs (AMD EPYC).", "RPBE bands of a bulk crystal, in VASP (4 atoms): 1,020 s on 32 vCPUs (AMD EPYC).", "PBEsol relaxation of a wire, in VASP, 2 runs (8 atoms): 96 to 106 s each on 16 vCPUs (AMD EPYC, Intel Xeon).", "r²SCAN relaxation of a wire, in VASP, 2 runs (8 atoms): 186 to 1,056 s each on 16 vCPUs (AMD EPYC, Intel Xeon).", "r²SCAN single point of a wire, in VASP, 7 runs (8 atoms): 244 to 482 s each on 16 vCPUs (AMD EPYC, Intel Xeon).", "r²SCAN relaxation of a wire, in VASP, which ended unfinished (8 atoms): 825 s on 16 vCPUs (Intel Xeon).", "r²SCAN bands of a wire, in VASP, 2 runs (8 atoms): 835 to 1,131 s each on 16 vCPUs (AMD EPYC, Intel Xeon).", "r²SCAN single point of a bulk crystal, in VASP (4 atoms): 330 s on 16 vCPUs (Intel Xeon).", "PBEsol bands of a wire, in VASP, 2 runs (8 atoms): 311 to 547 s each on 16 vCPUs (AMD EPYC).", "PBEsol single point of a wire, in VASP, 2 runs (8 atoms): 116 s each on 16 vCPUs (AMD EPYC).", "PBEsol single point of a bulk crystal, in VASP (4 atoms): 146 s on 16 vCPUs (AMD EPYC).", "RPBE bands of a wire, in VASP, 2 runs (8 atoms): 353 to 421 s each on 16 vCPUs (AMD EPYC).", "RPBE single point of a wire, in VASP, 2 runs (8 atoms): 116 to 197 s each on 16 vCPUs (AMD EPYC).", "RPBE single point of a bulk crystal, in VASP (4 atoms): 211 s on 16 vCPUs (AMD EPYC).", "r²SCAN relaxation and then bands of a wire, in VASP (8 atoms): 6,801 s on 16 vCPUs (Intel Xeon)."]}